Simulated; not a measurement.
{"formula": "Sr2Zn15In2", "space_group": "R-3m", "property": "optical response and colour of a metal", "method": {"name": "r²SCAN", "program": "dft", "known_error": "In our tests on 21 metals, its reflectance near 633 nm missed the measured one by 4 percentage points in the median, but by 19 to 28 in copper, TiN and AuAl₂, and in an earlier test by 38 in VN."}, "notes": ["The spectrum is that of independent particles, without local fields or spin–orbit coupling. The free electrons' damping isn't calculated, but taken as 0.1 eV. The transitions between bands are smeared by 0.1 eV, and their lifetimes, which would smooth peaks and dips, are left out.", "A reflectance is a flat surface's at normal incidence, and the colour is that of its mirror reflection in daylight. They and ε are means over polarisations. The film is free-standing and has that mean ε, and the sunlight is AM1.5G. The sphere is far smaller than the wavelength, and a value for a range is a mean over photon energy.", "The lowest plasmon is taken as the first energy at which ε₁ rises through zero with an ε₂ under 2, or under 5 if that zero is sharp. The strongest peak of energy loss can lie far higher. Over 8 eV ε₁ often grazes zero, so the plasmon can be many eV wide, and another zero could have counted. Its energy hasn't been tested against measurement."], "structure": {"cell": {"a": 9.267, "c": 13.363}, "sites": [["Sr", "6c", 0, 0, 0.3429], ["Zn", "9d", 0.5, 0, 0.5], ["Zn", "18f", 0.3003, 0, 0], ["Zn", "18h", 0.1613, 0.8387, 0.4902], ["In", "6c", 0, 0, 0.1046]], "relaxed_in": "r²SCAN", "starting_structure": "a guess, made by putting other elements into a known structure and scaling its cell"}, "values": {"unscreened_plasma_energy_of_free_electrons_eV": 4.26, "least_unscreened_plasma_energy_over_polarisations_eV": 4.19, "polarisation_of_plasmon_and_onset": "none, as they are those of the mean ε", "lowest_plasmon_eV": 11.66, "interband_onset_eV": null, "reflectance_percent": {"450 nm": 75, "550 nm": 73, "633 nm": 73, "650 nm": 72}, "permittivity_at_633_nm": {"ε1": -19, "ε2": 40}, "interband_ε2": {"0.5 eV": 117, "0.75 eV": 75, "1 eV": 63, "1.25 eV": 54, "1.5 eV": 49, "2 eV": 38, "3 eV": 13, "5 eV": 3.2}, "plasmonic_quality_−ε1/ε2_at_633_nm": 0.48, "colour_CIELAB": {"L*": 89, "a*": 1, "b*": -1, "C*": 1}, "sunlight_absorbed_by_an_opaque_piece_percent": 27, "daylight_through_a_10_nm_film_percent": 11, "width_of_hyperbolic_range_eV": 0.0, "absorption_of_a_small_sphere_in_water_um2_per_um3": {"400 to 700 nm": 7.9, "700 to 1350 nm": 2.7}, "mean_interband_ε2_from_800_to_2500_nm": 67}, "ground_state": {"method": "r²SCAN", "program": "dft", "energy_above_hull_meV_per_atom": 86, "magnetic_order": "none"}, "notes_on_the_results": {"notes": ["The free electrons' plasma energy is 4.26 eV (4.3 across c and 4.2 along c). With the transitions between bands, the lowest plasmon lies at 11.66 eV, where the mean ε₁ rises through zero and ε₂, with the free electrons' part, is 0.64.", "The mean ε₂ of the transitions between bands is already over 1 at 0.3 eV, the lowest energy that is looked at, so no onset is given. A clear window, in which it stays under 1 just above the plasmon, is looked for only where the plasmon lies under 5 eV.", "At 633 nm, depending on the polarisation, it reflects 74% across c and 70% along c, a contrast of 4 points.", "The absorption of a small sphere of it in water has no strong, clear peak between 0.5 and 5 eV, but rises to 96 μm² per μm³ by 5 eV. The sphere's plasmon needs ε₁ near −3.5 and a small ε₂."]}, "run_times": {"this_property": ["r²SCAN single point with independent-particle optics (19 atoms, 200 k-points, 222 bands, k·p interpolation between the k-points): 6.6 min on 4 vCPUs (Intel Xeon)."]}}